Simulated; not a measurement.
{"film": "amorphous In–Ga–Zn oxide (In:Ga:Zn = 4:1:1)", "defect": "one added H", "method": "Plane-wave PAW DFT in VASP 6.6.1, with the potentials In_d, Ga_d_GW, Zn, O and H, at 450 eV, in a periodic amorphous cell of about 72 metal atoms, made self-consistent at the one k-point (¼, ¼, ¼). Each run begins with a rough one in PBEsol, which in a charged cell gives a BRMIX warning, as it starts from neutral atoms. Every run is a single point at a structure that r²SCAN relaxed in our DFT code, in a cell that a learned potential had quenched. A defect's structure is a minimum from a search about one site. It needn't be the lowest there, nor its charge the stable one. The cell has one defect for about 100 O, and a uniform background cancels any charge. Its O are matched to the perfect film's by the least movement, which also names any vacant site, and a distance from the defect is from the nearest of that site and its H. r²SCAN and LAK are meta-GGAs, and HSE06 is a screened hybrid. A hyperfine coupling, as ESR or ENDOR sees it, is between the cell's one unpaired electron and a nucleus, with the atoms at rest, scalar relativity and no spin–orbit coupling. It has an isotropic (Fermi contact) part and a dipolar one, and its principal values include both. The core's polarisation is included for O, and left out for the metals. The nuclear g-factors are 5.586 for ¹H, −0.758 for ¹⁷O, 1.231 for ¹¹⁵In, 1.344 for ⁶⁹Ga and 0.350 for ⁶⁷Zn, from PySCF's table. An atom's spin is that within its own sphere, so the atoms' spins add up to less than one, and H's small sphere holds only about 37% of a neutral H atom's. The spread is the share of the atoms over which the spin lies, by the participation ratio of their spins' sizes. The pattern's standard deviation is that in field of all the ESR lines together, resolved splittings included, from the couplings of all the cell's In, Ga and H, taken as those isotopes, over all directions, at a g of 2 and in a much greater field. It isn't one line's width, and where one nucleus gives most of it, ESR may see separate lines. In, Ga and Zn count as bonded to O within 2.65, 2.35 and 2.5 Å, and to H within 2.45, 2.2 and 2.25, and H to O within 1.3.", "film's_making": "The film is modelled by 7 cubic, periodic and stoichiometric cells of 174 atoms, with no surface and no hydrogen of their own. A learned potential cooled each from a melt, at 10 K/ps from 1,900 to 700 K, at no pressure. 1 more of this film's cells was dropped for beginning to crystallise. r²SCAN relaxed the cells to zero pressure, though a cube keeps a shear stress of about 1 GPa, and aged them: it put a vacancy (neutral, and +2) or a proton at each O, or a hydride beside each metal atom, relaxed, undid that and relaxed again, and kept any form that was over 0.04 eV lower with no O–O or metal–metal bond. A wider search can still find lower ones. A sputtered or ALD film isn't made so, and its structure may differ.", "known_errors": "Such a form is almost never the stable one, and many sites have none. Of about 2,100, 99% lay over the mean of the two neighbouring charges in HSE06, and a neutral H atom by 1.7 to 3.2 eV. In eight small radicals in r²SCAN, each element's largest principal values were on average within 3% of those of PySCF with all electrons. In another, whose spin lies in a p orbital of O, r²SCAN's isotropic part there was 50% too large, and HSE06's 4%. At a Zn with spin in its d shell, the core's term that is left out can exceed the isotropic coupling. In six defects' cells in r²SCAN, four k-points moved the largest isotropic coupling by at most 3%, though in three the gap closed, so a larger cell, which wasn't tried, might not hold the electron so. LAK's and HSE06's values are at r²SCAN's structure, and would differ at their own. No second code has repeated a film.", "lab_check": "Against the largest principal values at ten nuclei, of interstitial Zn in ZnSe, H in CaF₂, muonium in MgO and the radicals ZnH, GaO and InO, HSE06's median miss was 5%, with eight within 30%, which passes our bars of 15% and three quarters. r²SCAN's was 5%, and LAK's 6%. But the only Ga and In among them, in GaO and InO, were 46 and 68% too small in HSE06, 30 and 44% in r²SCAN, and 10 and 12% in LAK. We found no measured coupling of a vacancy, or in a film.", "series": "Hyperfine couplings: added H atoms in amorphous In–Ga–Zn oxide (In:Ga:Zn = 4:1:1)", "cell": {"name": "cell 2, site 167", "atoms_with_no_defect": "In48 Ga12 Zn12 O102", "side_Å": 13.23, "film's_density_g/cm³": 6.37}, "charge": "0", "hydrogen_is": "H on metal", "about_this_form": ["This form is a minimum in r²SCAN, but not in HSE06. Relaxing it in HSE06 in our DFT code led to another structure, with a move of 1.6 Å and a formation energy about 2.1 eV lower, whose highest electron lies in the conduction band. All values here, HSE06's included, are at r²SCAN's structure."], "electrons": "one fewer than O²⁻, OH⁻, H⁻ and H₂ need, as with a neutral H atom or a hole on O", "spin's_spread": {"r²SCAN": 0.025, "LAK": 0.026, "HSE06": 0.023}, "atom_with_the_most_spin_in_its_sphere": {"r²SCAN": "H 174", "LAK": "H 174", "HSE06": "H 174"}, "nuclei,_which_are_any_H_and_the_atoms_with_the_most_spin_or_contact_density": [{"nucleus": "¹H of atom 174", "neighbours_(and_how_many_O_each_metal_has)": "In at 2.20 Å (6 O); nearest O at 2.30 and 2.39 Å", "spin_in_s,_p_and_d": {"r²SCAN": "0.294 0.001 0.000", "LAK": "0.296 0.001 0.000", "HSE06": "0.302 0.001 0.000"}, "isotropic_coupling_MHz": {"HSE06": 1143}, "principal_values_MHz": {"HSE06": [1142, 1143, 1145]}}, {"nucleus": "¹⁷O of atom 155", "neighbours_(and_how_many_O_each_metal_has)": "In at 2.11 Å (6 O), In at 2.23 Å (5 O), In at 2.26 Å (6 O), In at 2.48 Å (6 O)", "from_the_defect_Å": 2.39, "in_the_perfect_film": "In at 2.08 Å (6 O), In at 2.21 Å (5 O), In at 2.26 Å (6 O), In at 2.52 Å (6 O)", "moved_from_there_Å": 0.06, "spin_in_s,_p_and_d": {"r²SCAN": "0.003 0.130 0.000", "LAK": "0.004 0.143 0.000", "HSE06": "0.004 0.128 0.000"}, "isotropic_coupling_MHz": {"HSE06": -22.2}, "principal_values_MHz": {"HSE06": [1.8, 2.4, -70.7]}}, {"nucleus": "¹⁷O of atom 94", "neighbours_(and_how_many_O_each_metal_has)": "Ga at 1.86 Å (4 O), In at 2.10 Å (5 O), In at 2.20 Å (6 O)", "from_the_defect_Å": 2.3, "moved_from_there_Å": 0.02, "spin_in_s,_p_and_d": {"r²SCAN": "0.003 0.060 0.000", "LAK": "0.003 0.065 0.000", "HSE06": "0.003 0.055 0.000"}, "isotropic_coupling_MHz": {"HSE06": -20.3}, "principal_values_MHz": {"HSE06": [-8.8, -9.3, -42.8]}}, {"nucleus": "¹¹⁵In of atom 43", "neighbours": "O at 2.11, 2.12, 2.14, 2.26, 2.32 and 2.38 Å; H at 2.20 Å; nearest metal In at 3.24 Å", "from_the_defect_Å": 2.2, "in_the_perfect_film": "O at 2.08, 2.12, 2.13, 2.26, 2.31 and 2.37 Å; nearest metal In at 3.23 Å", "moved_from_there_Å": 0.03, "spin_in_s,_p_and_d": {"r²SCAN": "-0.013 -0.004 0.011", "LAK": "-0.013 -0.006 0.010", "HSE06": "-0.014 -0.003 0.011"}, "isotropic_coupling_MHz": {"HSE06": -367}, "principal_values_MHz": {"HSE06": [-347, -375, -380]}}, {"nucleus": "¹¹⁵In of atom 29", "neighbours": "O at 2.04, 2.07, 2.10, 2.23 and 2.30 Å; nearest metal Ga at 3.26 Å", "from_the_defect_Å": 2.69, "moved_from_there_Å": 0.01, "spin_in_s,_p_and_d": {"r²SCAN": "-0.002 -0.003 -0.001", "LAK": "-0.002 -0.004 -0.001", "HSE06": "-0.003 -0.003 -0.001"}, "isotropic_coupling_MHz": {"HSE06": -61.5}, "principal_values_MHz": {"HSE06": [-59.8, -61.0, -63.7]}}, {"nucleus": "¹¹⁵In of atom 7", "neighbours": "O at 2.05, 2.06, 2.13, 2.24 and 2.55 Å; nearest metal In at 3.40 Å", "from_the_defect_Å": 2.56, "in_the_perfect_film": "O at 2.05, 2.06, 2.14, 2.23 and 2.46 Å; nearest metal In at 3.37 Å", "moved_from_there_Å": 0.02, "spin_in_s,_p_and_d": {"r²SCAN": "-0.003 -0.002 0.002", "LAK": "-0.004 -0.002 0.002", "HSE06": "-0.003 -0.001 0.002"}, "isotropic_coupling_MHz": {"HSE06": -81.0}, "principal_values_MHz": {"HSE06": [-77.1, -82.8, -83.2]}}, {"nucleus": "¹¹⁵In of atom 5", "neighbours": "O at 2.12, 2.19, 2.20, 2.28, 2.30 and 2.31 Å; nearest metal Ga at 3.13 Å", "from_the_defect_Å": 3.01, "in_the_perfect_film": "O at 2.12, 2.19, 2.20, 2.27, 2.31 and 2.31 Å; nearest metal Ga at 3.12 Å", "moved_from_there_Å": 0.03, "spin_in_s,_p_and_d": {"r²SCAN": "-0.001 -0.001 0.000", "LAK": "-0.001 -0.001 0.000", "HSE06": "-0.001 -0.001 0.000"}, "isotropic_coupling_MHz": {"HSE06": -30.6}, "principal_values_MHz": {"HSE06": [-30.3, -30.7, -30.8]}}], "ESR_pattern's_standard_deviation_mT": {"whole": {"r²SCAN": 45.2, "LAK": 42.6, "HSE06": 44.5}, "without_the_nucleus_that_adds_most": {"r²SCAN": 23.9, "LAK": 23.7, "HSE06": 23.6}}, "run_times": ["r²SCAN single point with spin, and hyperfine couplings, in VASP (175 atoms): 1,616 s on 16 vCPUs (Intel Xeon).", "LAK single point with spin, and hyperfine couplings, in VASP (175 atoms): 1,594 s on 16 vCPUs (AMD EPYC).", "HSE06 single point with spin, and hyperfine couplings, in VASP (175 atoms): 3,854 s on 32 vCPUs (AMD EPYC)."]}